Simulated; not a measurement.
{"formula": "YHfZn17", "space_group": "R3m", "property": "Bader charges", "method": {"name": "r²SCAN, with Bader's analysis of the density", "program": "our DFT code", "known_error": "In our tests on over 100 crystals, our DFT code's and VASP's mean charges of an element differed by 0.01 e in the median, and by about 0.3 e at most, in perchlorates, where our DFT code's match a calculation with all the electrons."}, "notes": ["Sites are numbered by element in the order of the structure's list, and are given only where an element's atoms differ by 0.05 e or more.", "A Bader charge is not an oxidation state: in a salt it's usually smaller, and in an alloy it also counts how the atoms share the space.", "Our own script averages the atoms' charges, and gives any maximum of the density on a bond between two like atoms of a non-metal or metalloid to those atoms.", "Electrons between the atoms, as in an electride, count as an atom's unless the density has a maximum there.", "The values leave out spin–orbit coupling."], "structure": {"cell": {"a": 8.763, "c": 12.851}, "sites": [["Y", "3a", 0, 0, -0.0005], ["Hf", "3a", 0, 0, 0.3322], ["Zn", "3a", 0, 0, 0.5599], ["Zn", "3a", 0, 0, 0.7601], ["Zn", "9b", 0.1662, 0.8338, 0.1482], ["Zn", "9b", 0.17, 0.83, 0.4992], ["Zn", "9b", 0.1765, 0.8235, 0.8452], ["Zn", "18c", 0.0355, 0.3658, 0.331]], "relaxed_in": "r²SCAN", "starting_structure": "a calculated one from the Alexandria database"}, "values": {"mean_charges_e": {"Y": 1.61, "Hf": 1.47, "Zn": -0.18}, "charges_of_unlike_sites_e": {"Zn1": -0.16, "Zn2": -0.12, "Zn3": -0.19, "Zn4": -0.14, "Zn5": -0.23, "Zn6": -0.19}, "mean_basin_volumes_Å3": {"Y": 16.0, "Hf": 17.1, "Zn": 14.8}}, "ground_state": {"method": "r²SCAN", "program": "our DFT code", "energy_above_hull_meV_per_atom": 12, "magnetic_order": "none"}, "run_times": {"this_property": ["Our DFT code, r²SCAN single point with Bader charges (19 atoms, 400 k-points): 34 s on 16 vCPUs (AMD EPYC)."]}}